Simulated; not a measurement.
{"formula": "GaAl7N8", "space_group": "Cm", "property": "a dopant's or impurity's charge states, levels and formation energy", "of": {"defect": "In on Ga's site"}, "series": ["Guests on Ga's site in GaAl7N8 (Cm)", "In on Ga's site in different crystals"], "results": {"r²SCAN": {"method": {"name": "r²SCAN supercell at one k-point, searched from several starting structures in PBEsol, corrected for its size, and set against HSE06's band edges, with the energies of the states that are stable or nearly so from a larger supercell of 128 atoms", "program": "VASP 6.6.1 for the supercells and the alignment of the band edges, and our DFT code for the host's permittivities, gap in HSE06 and competing phases, with our own scripts for the search, the relaxations and the size correction", "known_error": "As it's run here, against 16 measured levels of s and p elements on a site (12 in Si or Ge), this method was 0.09 eV off on average, or 7% of the gap (34% at worst), where guessing mid-gap is 31% off. That passed our mark. It gave no value for 2 more. The tests of the method as it's run here weren't blind: the calculation, and our rules for which values count, were refined after results on those cases had been seen, though nothing was fitted to them. Formation energies were checked only for 8 interstitial 3d metals in Si, and were 0.43 eV (16%) from measured ones on average, and mostly too low.", "formation_energies": "They are VASP's, all lowered by 0.02 eV, which is our DFT code's difference from it on single points at a charge of 0, each with its own elements. That is because VASP's PAW files here are lighter."}, "values": {"host_band_gap_in_HSE06_eV": 5.23, "stable_charges": [0], "transition_levels": [], "formation_energy_with_fermi_level_at_valence_band_top_eV": {"0": 1.48, "-1": 7.32, "-2": 12.62}, "formation_energy_with_fermi_level_in_mid_gap_eV": 1.48, "growth_for_these_energies": {"favours_the_defect": "most", "chemical_potentials_from_elements_at_0_K_eV": {"In": 0.0, "Ga": -0.27}, "in_equilibrium_with": ["elemental In", "N₂ gas at 1000 K and 1 bar", "solid GaN from the Materials Project"]}}, "bader_charges": {"method": "Bader's partition of r²SCAN's density in our DFT code, on VASP's structures and spins, in units of e. They are usually much smaller than formal charges.", "by_the_cell's_charge": {"0": {"guest": 1.56, "atom_that_it_replaces": 1.65, "nearest_neighbours": [{"element": "N", "count": 4, "mean_charge": -2.27, "in_the_perfect_crystal": -2.29}]}}}, "second_code": {"method": "Our DFT code repeated the stable states in r²SCAN as single points on VASP's structures and spins, with its own PAW files and its own energies of the elements. It then searched each for a lower electronic state, with the spin free and the atoms held. The structures, the band edges, any change in a larger supercell and any hydrogen-like estimate are taken from the first calculation, so those aren't checked.", "formation_energy_from_the_elements_in_mid_gap": {"VASP_eV": 1.77, "dft_eV": 1.75, "difference_as_percent": -1.0}, "search_by_charge": {"0": "It found no state more than 0.05 eV lower."}}}, "HSE06": {"method": {"name": "HSE06 supercell at one k-point, with the atoms relaxed from where r²SCAN left them after a search in PBEsol, and corrected for its size, with r²SCAN's changes of energy in a larger supercell of 128 atoms", "program": "Our DFT code, after the semilocal runs in VASP 6.6.1, with our own scripts for the search, the relaxations and the size correction", "known_error": "As it's run here, against 18 measured levels of s and p elements on a site (13 in Si or Ge), this method was 0.08 eV off on average, or 9% of the gap (36% at worst), and mostly too high, where guessing mid-gap is 32% off. That passed our mark. The tests of the method as it's run here weren't blind: the calculation, and our rules for which values count, were refined after results on those cases had been seen, though nothing was fitted to them."}, "values": {"host_band_gap_eV": 5.23, "stable_charges": [0], "transition_levels": []}}, "DD-RSH-CAM": {"method": {"name": "DD-RSH-CAM supercell at one k-point, with the atoms relaxed from where r²SCAN left them after a search in PBEsol, and corrected for its size, with r²SCAN's changes of energy in a larger supercell of 128 atoms", "program": "Our DFT code, after the semilocal runs in VASP 6.6.1, with our own scripts for the search, the relaxations and the size correction", "known_error": "As it's run here, against 16 measured levels of s and p elements on a site (13 in Si or Ge), this method was 0.10 eV off on average, or 10% of the gap (42% at worst), and mostly too high, where guessing mid-gap is 31% off. That passed our mark. It gave no value for 2 more. The tests of the method as it's run here weren't blind: the calculation, and our rules for which values count, were refined after results on those cases had been seen, though nothing was fitted to them."}, "values": {"host_band_gap_eV": 5.99, "stable_charges": [0], "transition_levels": []}}}, "agreement": "The functionals r²SCAN, HSE06 and DD-RSH-CAM agree that this defect stays neutral, with no donor or acceptor level. These results aren't independent: the hybrids start from r²SCAN's structures and spins, or from each other's, and try no other charge, and r²SCAN takes HSE06's band edges.", "formation_energy_from_the_elements_in_mid_gap": {"about": "The guest comes from its element at 0 K, and any atom that it replaces returns to its own, so no compound limits their chemical potentials. The Fermi level is in the middle of HSE06's gap, and each method has its own lowest charge there. The elements have r²SCAN's structures and magnetic orders in each method, but for weak moments and moves worth under 0.05 eV, and any change that r²SCAN found in a larger supercell is added in each. Unless it's noted otherwise, the r²SCAN and rev-vdW-DF2 values are VASP's, shifted by our DFT code's difference from it on single points in r²SCAN. The HSE06 value comes from the same code and supercells as its levels, with no dispersion forces. The rev-vdW-DF2 value comes from single points in VASP on r²SCAN's structures and spins, at each charge within 0.5 eV of the lowest in r²SCAN. HSE06's and rev-vdW-DF2's formation energies haven't been checked against measurements.", "r²SCAN": {"program": "VASP, shifted towards our DFT code", "charge": 0, "energy_eV": 1.75}, "HSE06": {"program": "our DFT code", "charge": 0, "energy_eV": 1.87, "by_charge_with_fermi_level_at_valence_band_top_eV": {"0": 1.87}}, "rev-vdW-DF2": {"program": "VASP, shifted towards our DFT code", "charge": 0, "energy_eV": 1.88}, "agreement": {"on_the_sign": "they agree", "spread_eV": 0.13, "spread_as_percent_of_the_mean_size": 7}}, "explaining_quantities": {"about": "These are for the first supercell, and the charges that came out stable, except those whose energy is only an estimate. Each functional relaxes from the last one's structure, and stops once it's predicted to gain under 8 meV more (16 in r²SCAN, after its first step), so distances may be a few hundredths of an Å off its own minimum, or still the last one's. One k-point can split bonds that should be equal, by as much as 6% for a soft centre in a narrow gap, and so a splitting of that size doesn't show a real distortion. A guest's move off its site may be false too. Orbitals are Kohn–Sham ones at the supercell's one k-point, which misses the band edges, and count from that functional's own valence-band top with no correction for the cell's charge, so they aren't transition levels. The nearest atoms needn't all be bonded.", "host_band_edges_on_r²SCAN's_structure_with_the_mean_potentials_aligned": {"r²SCAN": {"valence_band_top_eV": 0.0, "conduction_band_bottom_eV": 4.48}, "HSE06": {"valence_band_top_eV": -0.63, "conduction_band_bottom_eV": 4.59}}, "host_static_permittivity_in_r²SCAN_principal_values": [8.0, 8.0, 9.3], "r²SCAN": {"moments_and_shares": "within VASP's atomic spheres", "nearest_atoms_of_the_replaced_atom_Å": {"N": [1.94, 1.94, 1.94, 1.95]}, "by_charge": {"0": {"nearest_atoms_Å": {"N": [2.08, 2.08, 2.08, 2.11]}, "guest_off_its_site_Å": 0.01, "largest_move_of_a_host_atom_Å": 0.15, "the_cell's_moment_μB": 0, "highest_filled_orbital": {"eV": -0.1, "percent_on_the_guest": 3}, "lowest_empty_orbital": {"eV": 5.24, "percent_on_the_guest": 11}}}}, "HSE06": {"moments_and_shares": "Hirshfeld's and Voronoi's, in our DFT code", "nearest_atoms_of_the_replaced_atom_Å": {"N": [1.93, 1.93, 1.94, 1.95]}, "by_charge": {"0": {"nearest_atoms_Å": {"N": [2.08, 2.08, 2.09, 2.11]}, "guest_off_its_site_Å": 0.01, "largest_move_of_a_host_atom_Å": 0.15, "the_cell's_moment_μB": 0, "highest_filled_orbital": {"eV": -0.12, "percent_on_the_guest": 1}, "lowest_empty_orbital": {"eV": 6.0, "percent_on_the_guest": 9}}}}, "DD-RSH-CAM": {"moments_and_shares": "Hirshfeld's and Voronoi's, in our DFT code", "nearest_atoms_of_the_replaced_atom_Å": {"N": [1.93, 1.93, 1.94, 1.95]}, "by_charge": {"0": {"nearest_atoms_Å": {"N": [2.08, 2.08, 2.09, 2.11]}, "guest_off_its_site_Å": 0.01, "largest_move_of_a_host_atom_Å": 0.15, "the_cell's_moment_μB": 0, "highest_filled_orbital": {"eV": -0.13, "percent_on_the_guest": 1}, "lowest_empty_orbital": {"eV": 6.87, "percent_on_the_guest": 8}}}}}, "structure": {"host": {"relaxed_in": "r²SCAN", "relaxed_by": "our DFT code", "cell": {"a": 10.019, "b": 6.231, "c": 7.364, "beta": 132.87}, "sites": [["Ga", "2a", 0, 0, 0], ["Al", "2a", 0.0854, 0, 0.6667], ["Al", "2a", 0.5012, 0, 0.0005], ["Al", "2a", 0.5827, 0, 0.666], ["Al", "4b", 0.2511, 0.2502, 0.5008], ["Al", "4b", 0.3348, 0.2494, 0.1681], ["N", "2a", 0.3109, 0, 0.0007], ["N", "2a", 0.3929, 0, 0.6667], ["N", "2a", 0.8052, 0, 1], ["N", "2a", 0.8928, 0, 0.6602], ["N", "4b", 0.0613, 0.2506, 0.5008], ["N", "4b", 0.1471, 0.2548, 0.1709]], "starting_structure": "an ordered model of a disordered alloy, made by putting other elements into a structure from the Materials Project or the Crystallography Open Database and relaxing it with the learned potential PET-OMat"}, "defect_in_r²SCAN": {"supercell_vectors_Å": [[-5.009, -6.231, -5.396], [5.009, -6.231, 5.396], [-5.01, -6.231, 5.398]], "the_16_nearest_atoms_from_the_guest_by_charge_Å": {"0": [["N", 0.66, 1.7, 1.0], ["N", 0.66, -1.7, 1.0], ["N", 0.67, 0.0, -1.97], ["N", -2.11, 0.0, 0.0], ["N", 3.08, 0.0, 0.01], ["Al", 2.53, -1.58, 0.93], ["Al", 2.53, 1.57, 0.93], ["Al", -2.54, 1.57, 0.92], ["Al", 2.55, 0.0, -1.82], ["Al", -2.55, -1.57, 0.92], ["Al", -2.56, 0.0, -1.81], ["Al", 0.0, 3.14, 0.02], ["Al", 0.0, 1.57, -2.72], ["Al", 0.0, -1.56, -2.73], ["Al", 0.01, -3.14, 0.02], ["Al", 0.0, 1.58, 2.73]]}}}, "notes": {"on all the methods": ["Charges from +2 to −2 were calculated, in a supercell of 64 atoms whose images lie 9.6 Å apart. There, at one mean-value k-point, away from Γ, VASP relaxed 33 defect structures with PBEsol, and then, with r²SCAN, the best at each charge that the defect held. A relaxation stops, often at its first step in the second functional, once it is predicted to gain under 4 meV more in the first or 8 meV in the second (16 after its first step), and that gain is counted. One that runs out of steps may have up to 50 meV left. The size correction (after Kumagai and Oba) uses a static permittivity of 8.0 to 9.3 by axis. Of the structures in PBEsol, 4 began from random distortions, at a charge of 0. Where PBEsol left other forms near the best there, the lowest few were relaxed in r²SCAN too. Last, three in PBEsol began from the best structure of a nearby charge. That stage found no clearly lower state that is counted.", "An electron that might trap itself beside it wasn't sought.", "Only the nearest neighbours are listed, so longer bonds may be left out.", "Every value leaves out spin–orbit coupling, which in r²SCAN hardly changes the host's gap.", "The host was relaxed with its symmetry kept. On a coarser k-mesh that both codes took, VASP's gap with the supercell's PAW files differs from our DFT code's in HSE06 by −0.008 eV (−0.2%), and in DD-RSH-CAM by −0.045 eV (−0.7%). The conduction-band bottom is set by our DFT code's gap, so depths below it from VASP's cells would change by as much against VASP's own.", "DD-RSH-CAM's share of exact exchange comes from the electronic permittivity in r²SCAN, and wasn't made self-consistent. Fitted to the screening in the random-phase approximation on r²SCAN's bands, its inverse range is 1.44 Å⁻¹.", "The search can still miss a lower structure. In 91 settled defects of a random sample, twelve further random starting structures at each charge that they held lowered the least energy at some Fermi level by over 0.1 eV in 11, in r²SCAN's first supercell. The median of those falls was 0.4 eV (17% of the gap), and the largest 1.9 eV. Counting unstable charges too, 27 of 424 states fell by over 0.1 eV. This record's values include no such further random structures.", "To scale any error here, 0.1 eV is 1.9% of this crystal's gap in HSE06. The tests and other runs of ours that the methods' notes cite mostly used earlier builds of the programs."], "on r²SCAN": ["Aligned by the mean electrostatic potential, HSE06's valence-band top lies 0.63 eV below r²SCAN's, and its conduction-band bottom 0.11 eV above r²SCAN's, whose gap is 4.48 eV with the supercell's settings. Unless it is said below, a deep level stays put while those edges move, so its depth changes by that edge's shift.", "With r²SCAN, VASP also relaxed the states that are stable or nearly so in a larger supercell, of 128 atoms whose images lie 11.8 Å apart, and corrected them likewise. That changed their energies by +0.01 eV at 0. The results include those changes, while the structures are the first cell's. Any other charge takes the change of the nearest one that was repeated. Counting from the valence-band top, the first cell alone gave no level in the gap.", "The defect is neutral at every Fermi level, with no level in the gap.", "At a charge of 0, it has 4 N at 2.08 to 2.11 Å, where Ga had 4 N at 1.94 Å.", "At a charge of −2 it or the atoms near it can rearrange, but the best such structure that was found misses being stable by 0.68 eV where it comes nearest: it has 3 N at 2.21 Å, where Ga had 4 N at 1.94 Å (of which 1 N is now 2.74 Å away), and one N atom has moved 0.9 Å away from the defect's site.", "These energies put the crystal 2 meV per atom above its competing phases of other formulas, which is within the functional's error, so it is taken as level with them, which narrows the chemical potentials' range or fixes them.", "N₂ is taken as no richer than at 1000 K and 1 bar, and all else is at 0 K.", "HSE06 often makes so wide a gap too narrow, by a few tenths of an eV or, in the widest, by over 2 eV, so levels may lie further from one edge or both than is given, and one just inside the true gap may be missed. The edges' error also passes into the formation energies of charged states, and of those with a shallow or localised carrier.", "The chemical potentials rest on energies at 0 K in r²SCAN, by our DFT code, of the elements, the host and any competing phases, each relaxed within its symmetry and searched for lower magnetic states in small cells. Those phases were picked from lists of known and predicted crystals by earlier calculations and learned potentials' estimates, so one may have been missed. Unmeasured cells that seem to be only the host with a little of the guest weren't counted."], "on HSE06": ["Our DFT code then relaxed the perfect cell and three of the defect's structures in HSE06, on the same lattice. The perfect cell's atoms moved by up to 0.01 Å, which gained 0.01 eV, and the defect's structures were given the same moves beforehand. The valence-band top and the gap of 5.23 eV are HSE06's by our DFT code for the crystal's own cell, whose atoms were relaxed likewise, but on a k-mesh and with its symmetry kept. That hardly changed the gap.", "At each structure's end our DFT code searched for a lower electronic state, with the net spin free. The atoms were held in that search, so it can miss a state that is lower only once they have moved. For the states that count it found none more than 0.03 eV lower.", "With r²SCAN, VASP also relaxed the states that are stable or nearly so in a larger supercell, of 128 atoms whose images lie 11.8 Å apart, and corrected them likewise. That changed their energies by +0.01 eV at 0. HSE06 wasn't run in that cell, and its energies at those charges are given the same changes. Any other charge takes the change of the nearest one that was repeated.", "The defect is neutral at every Fermi level, with no level found in the gap. No positive state was found to be stable in the gap. No negative state was found to be stable in the gap (though the crossing (0/−2) lies only 0.26 eV inside the conduction band).", "Counting from the valence-band top, the study from r²SCAN's energies, in the same gap, has no level in the gap.", "At a charge of 0, it has 4 N at 2.09 Å, where Ga had 4 N at 1.93 Å.", "At a charge of −2 it can rearrange, but the best such structure that was found misses being stable by 0.52 eV where it comes nearest: it has 3 N at 2.21 Å, where Ga had 4 N at 1.93 Å (of which 1 N is now 2.75 Å away), and one N atom has moved 0.9 Å away from the defect's site.", "The defect's own relaxation in HSE06 gained 0.02 eV at 0, 0.03 eV at −1 and 0.02 eV at −2.", "HSE06 often makes so wide a gap too narrow, by a few tenths of an eV or, in the widest, by over 2 eV, so levels may lie further from one edge or both than is given, and one just inside the true gap may be missed."], "on DD-RSH-CAM": ["Our DFT code then relaxed the perfect cell and three of the defect's structures in DD-RSH-CAM, on the same lattice. The perfect cell's atoms moved by up to 0.01 Å, which gained 0.00 eV, and the defect's structures were given the same moves beforehand. The valence-band top and the gap of 5.99 eV are DD-RSH-CAM's by our DFT code for the crystal's own cell, whose atoms were relaxed likewise, but on a k-mesh and with its symmetry kept. That hardly changed the gap. DD-RSH-CAM's share of exact exchange falls from 100% at short range to 23% at long range, which is the inverse of the crystal's electronic permittivity, and is half way between at 0.3 Å.", "At each structure's end our DFT code searched for a lower electronic state, with the net spin free. The atoms were held in that search, so it can miss a state that is lower only once they have moved. For the states that count it found none more than 0.03 eV lower.", "With r²SCAN, VASP also relaxed the states that are stable or nearly so in a larger supercell, of 128 atoms whose images lie 11.8 Å apart, and corrected them likewise. That changed their energies by +0.01 eV at 0. DD-RSH-CAM wasn't run in that cell, and its energies at those charges are given the same changes. Any other charge takes the change of the nearest one that was repeated.", "The defect is neutral at every Fermi level, with no level found in the gap. No positive state was found to be stable in the gap. No negative state was found to be stable in the gap (though the crossing (0/−2) lies only 0.12 eV inside the conduction band).", "Counting from the valence-band top, the study from r²SCAN's energies, in HSE06's gap of 5.2 eV, has no level in the gap.", "At a charge of 0, it has 4 N at 2.09 Å, where Ga had 4 N at 1.94 Å.", "At a charge of −2 it can rearrange, but the best such structure that was found misses being stable by 0.24 eV where it comes nearest: it has 3 N at 2.20 Å, where Ga had 4 N at 1.94 Å (of which 1 N is now 2.76 Å away), and one N atom has moved 0.9 Å away from the defect's site.", "The defect's own relaxation in DD-RSH-CAM gained 0.02 eV at 0, 0.03 eV at −1 and 0.02 eV at −2."]}, "run_times": ["HSE06 single point, with a search for lower states, in our DFT code (64 atoms): 99 s on 8 vCPUs (AMD EPYC).", "HSE06 relaxation, with a search for lower states, in our DFT code, 4 runs (64 atoms): 53 to 308 s each on 8 vCPUs (AMD EPYC).", "HSE06 band edges of the host in our DFT code (16 atoms): 16 s on 16 vCPUs (AMD EPYC).", "HSE06 relaxation of the host's own cell in our DFT code (16 atoms): 155 s on 8 vCPUs (Intel Xeon).", "HSE06 band edges of the host in our DFT code (16 atoms): 84 s on 8 vCPUs (Intel Xeon).", "DD-RSH-CAM single point, with a search for lower states, in our DFT code (64 atoms): 124 s on 8 vCPUs (AMD EPYC).", "DD-RSH-CAM relaxation, with a search for lower states, in our DFT code, 4 runs (64 atoms): 70 to 444 s each on 8 vCPUs (AMD EPYC, Intel Xeon).", "DD-RSH-CAM band edges of the host in our DFT code (16 atoms): 28 s on 16 vCPUs (AMD EPYC).", "DD-RSH-CAM relaxation of the host's own cell in our DFT code (16 atoms): 94 s on 8 vCPUs (AMD EPYC).", "DD-RSH-CAM band edges of the host in our DFT code (16 atoms): 79 s on 8 vCPUs (AMD EPYC).", "HSE06 single point of a reference in our DFT code, 2 runs (1 to 4 atoms): 24 to 38 s each on 8 vCPUs (AMD EPYC).", "r²SCAN single point, with a search for lower states, in our DFT code, 2 runs (64 atoms): 20 to 21 s each on 8 vCPUs (AMD EPYC).", "r²SCAN single point of a reference in our DFT code, 2 runs (1 to 4 atoms): 4 to 5 s each on 8 vCPUs (AMD EPYC)."]}